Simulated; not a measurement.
{"series": "interstitial O in a stack of Al₂O₃ on Ga-terminated GaAs(001), by its depth at interface 2, the lower cation-terminated (001) face of GaAs under Al₂O₃", "what_changes": "its depth, and with it the local bonds and strain, and the potential of any built-in field, which in a glass is an accident of this small cell", "about": "These values are gathered from the members' own records, and the series may have further members that aren't given here. A pair of members is compared in the methods that have both. The methods disagree on it if two put it in opposite orders, each by more than any stated margin, and it's otherwise too close to tell if one is within that margin. Signs are counted likewise. A percentage is null where the mean size is within the margin. Agreement between methods doesn't show that they're right.", "quantities": [{"quantity": "the formation energy of charge 0, in eV, with atoms exchanged with their elements", "methods_and_checks": ["Plane-wave PAW DFT, with waves that fade out about a cutoff of 510 eV and end at 561, the one k-point (¼, ¼, ¼) and 0.01 eV of Gaussian smearing. The meta-GGA r²SCAN and the screened hybrid HSE06 each relaxed all the atoms, at a fixed lattice. Each cell is a periodic stack of 200 to 350 atoms or so, and a charge's images are corrected for in a model of layered dielectrics. Each charge has the lowest form that a search found near that site with the charge kept at the defect. Where a level lies outside the stack's gap, one of its charges is only metastable, and may lie several eV over a form that gives its carrier to the bands. A layer's band edges are calculated apart, in the same functional on a k-mesh, and lined up by the potential at its inner atoms. They are the bulk material's, and lack a thin layer's confinement, though a monolayer's are those of the lone sheet. A crystal's have r²SCAN's shift from spin–orbit coupling, which nothing else has, and a glass's lie in the tails of its bands. Against 10 measured levels of dangling bonds at Si and SiC under SiO₂, HSE06 was 0.58 eV off on average (28% of the gap). That failed our check, as it did no better between like cases than predicting no change. On Si its +1/0 levels were on average 0.31 eV too low (28%), and its 0/−1 levels 0.13 eV too high (12%). On SiC those of a C adatom over a second-layer C, which may not be the measured centre, were 2.01 eV too high (62%). Against 46 measured levels of main-group defects in bulk crystals, placed in the middle of such stacks' channels, HSE06 gave a value for 43, and was 0.13 eV off on average (7% of the gap). That missed our marks, but beat predicting no change between like cases. Against 24 measured levels of transition metals placed likewise, HSE06 was 0.18 eV off on average (13% of the gap). That passed our check. Against 9 measured levels in insulators, which are less surely assigned, HSE06 gave a value for 7, and was 0.54 eV off on average (8% of the insulator's calculated gap), mostly too low. That missed our marks, but beat predicting no change between like cases. Against 36 measured valence offsets at insulators, HSE06 was 0.73 eV off on average (36% of their size), mostly too low. That missed our marks, but beat predicting no change between like cases. HSE06's isotropic hyperfine couplings were a median of 22% from 9 measured ones. That missed our marks, but beat predicting no change between like cases."], "members": [{"member": "6.2 Å into the amorphous Al₂O₃ from interface 1, the upper cation-terminated (001) face of GaAs under Al₂O₃ (started beside O188)", "note": "Its own record counts from the other face of GaAs, whose edge differs by +0.08 eV in HSE06. In HSE06's charge −2 the added atom has displaced one of the stack's own, which leaves O130 as the interstitial. A cell of twice the area moves HSE06's energy of charge −2 by -0.19 eV, so the values aren't converged to better than that.", "HSE06": 0.62, "HISS": 0.5, "r²SCAN": 0.49}, {"member": "1.4 Å into the amorphous Al₂O₃ from interface 2, the lower cation-terminated (001) face of GaAs under Al₂O₃ (started beside O127)", "HSE06": 0.69, "HISS": 0.66, "r²SCAN": 0.53}, {"member": "0.3 Å into the GaAs from interface 2, the lower cation-terminated (001) face of GaAs under Al₂O₃ (started beside O120)", "note": "In HSE06 these atoms have left their sites in the clean stack, by up to 2.4 Å: in charge 0, Ga7, O120, O127 and Al252. The energies and levels of such a charge include that rearrangement. In HSE06's charge +2 and 0 the added atom has displaced one of the stack's own, which leaves O118 or O120 as the interstitial. In HSE06's charge −2 the added atom has pushed one of the stack's own over 2 Å away. The place given is the added atom's, and the trap may lie several Å from it. In HSE06's charge 0 the atoms that have moved or rebonded reach nearly or right across the cell, so that form may need its own periodic images. ", "HSE06": -1.68, "HISS": -1.81, "r²SCAN": -1.95}, {"member": "0.5 Å into the GaAs from interface 2, the lower cation-terminated (001) face of GaAs under Al₂O₃ (started beside As11)", "note": "In charge 0 the atoms ended in different forms in HSE06 and r²SCAN, so part of their difference is one of structure.", "HSE06": -1.22, "HISS": -1.5, "r²SCAN": -1.4}, {"member": "0.7 Å into the GaAs from interface 2, the lower cation-terminated (001) face of GaAs under Al₂O₃ (started beside O186)", "note": "In HSE06's charge 0 the added atom has displaced one of the stack's own, which leaves O186 as the interstitial. ", "HSE06": -1.62, "HISS": -1.87, "r²SCAN": -1.79}, {"member": "2.4 Å into the GaAs from interface 2, the lower cation-terminated (001) face of GaAs under Al₂O₃ (started beside As32)", "HSE06": -1.39, "HISS": -1.58, "r²SCAN": -1.59}, {"member": "8.1 Å into the GaAs from interface 2, the lower cation-terminated (001) face of GaAs under Al₂O₃ (started beside As43)"}]}, {"quantity": "the level 0/−2, in eV over the valence edge of GaAs", "methods_and_checks": ["Plane-wave PAW DFT, with waves that fade out about a cutoff of 510 eV and end at 561, the one k-point (¼, ¼, ¼) and 0.01 eV of Gaussian smearing. The meta-GGA r²SCAN and the screened hybrid HSE06 each relaxed all the atoms, at a fixed lattice. Each cell is a periodic stack of 200 to 350 atoms or so, and a charge's images are corrected for in a model of layered dielectrics. Each charge has the lowest form that a search found near that site with the charge kept at the defect. Where a level lies outside the stack's gap, one of its charges is only metastable, and may lie several eV over a form that gives its carrier to the bands. A layer's band edges are calculated apart, in the same functional on a k-mesh, and lined up by the potential at its inner atoms. They are the bulk material's, and lack a thin layer's confinement, though a monolayer's are those of the lone sheet. A crystal's have r²SCAN's shift from spin–orbit coupling, which nothing else has, and a glass's lie in the tails of its bands. Against 10 measured levels of dangling bonds at Si and SiC under SiO₂, HSE06 was 0.58 eV off on average (28% of the gap). That failed our check, as it did no better between like cases than predicting no change. On Si its +1/0 levels were on average 0.31 eV too low (28%), and its 0/−1 levels 0.13 eV too high (12%). On SiC those of a C adatom over a second-layer C, which may not be the measured centre, were 2.01 eV too high (62%). Against 46 measured levels of main-group defects in bulk crystals, placed in the middle of such stacks' channels, HSE06 gave a value for 43, and was 0.13 eV off on average (7% of the gap). That missed our marks, but beat predicting no change between like cases. Against 24 measured levels of transition metals placed likewise, HSE06 was 0.18 eV off on average (13% of the gap). That passed our check. Against 9 measured levels in insulators, which are less surely assigned, HSE06 gave a value for 7, and was 0.54 eV off on average (8% of the insulator's calculated gap), mostly too low. That missed our marks, but beat predicting no change between like cases. Against 36 measured valence offsets at insulators, HSE06 was 0.73 eV off on average (36% of their size), mostly too low. That missed our marks, but beat predicting no change between like cases. HSE06's isotropic hyperfine couplings were a median of 22% from 9 measured ones. That missed our marks, but beat predicting no change between like cases."], "members": [{"member": "in charge 0, 6.2 Å into the amorphous Al₂O₃ from interface 1, the upper cation-terminated (001) face of GaAs under Al₂O₃; in charge −2, 1.9 Å into the amorphous Al₂O₃ from interface 2, the lower cation-terminated (001) face of GaAs under Al₂O₃ (started beside O188)", "note": "Its own record counts from the other face of GaAs, whose edge differs by +0.08 eV in HSE06. In HSE06's charge −2 the added atom has displaced one of the stack's own, which leaves O130 as the interstitial. A cell of twice the area moves HSE06's energy of charge −2 by -0.19 eV, so the values aren't converged to better than that.", "HSE06": -0.26, "HISS": -0.12, "TASK": -0.81, "r²SCAN": -0.59}, {"member": "in charge 0, 1.4 Å into the amorphous Al₂O₃ from interface 2, the lower cation-terminated (001) face of GaAs under Al₂O₃; in charge −2, 1.5 Å into the amorphous Al₂O₃ from interface 2, the lower cation-terminated (001) face of GaAs under Al₂O₃ (started beside O127)", "HSE06": -0.33, "HISS": -0.18, "TASK": -0.67, "r²SCAN": -0.65}, {"member": "in charge 0, 0.7 Å into the GaAs from interface 2, the lower cation-terminated (001) face of GaAs under Al₂O₃; in charge −2, 1.9 Å into the amorphous Al₂O₃ from interface 2, the lower cation-terminated (001) face of GaAs under Al₂O₃ (started beside O186)", "note": "In HSE06's charge 0 the added atom has displaced one of the stack's own, which leaves O186 as the interstitial. ", "HSE06": 0.8, "HISS": 1.0, "TASK": 0.55, "r²SCAN": 0.49}, {"member": "in charge 0, 0.5 Å into the GaAs from interface 2, the lower cation-terminated (001) face of GaAs under Al₂O₃; in charge −2, 0.8 Å into the amorphous Al₂O₃ from interface 2, the lower cation-terminated (001) face of GaAs under Al₂O₃ (started beside As11)", "note": "In charge 0 the atoms ended in different forms in HSE06 and r²SCAN, so part of their difference is one of structure.", "HSE06": 1.05, "HISS": 1.35, "TASK": 1.02, "r²SCAN": 0.75}, {"member": "in charge 0, 0.3 Å into the GaAs from interface 2, the lower cation-terminated (001) face of GaAs under Al₂O₃; in charge −2, 0.3 Å into the amorphous Al₂O₃ from interface 2, the lower cation-terminated (001) face of GaAs under Al₂O₃ (started beside O120)", "note": "In HSE06 these atoms have left their sites in the clean stack, by up to 2.4 Å: in charge 0, Ga7, O120, O127 and Al252. The energies and levels of such a charge include that rearrangement. In HSE06's charge +2 and 0 the added atom has displaced one of the stack's own, which leaves O118 or O120 as the interstitial. In HSE06's charge −2 the added atom has pushed one of the stack's own over 2 Å away. The place given is the added atom's, and the trap may lie several Å from it. In HSE06's charge 0 the atoms that have moved or rebonded reach nearly or right across the cell, so that form may need its own periodic images. ", "HSE06": 0.97, "HISS": 1.21, "TASK": 0.57, "r²SCAN": 0.7}, {"member": "in charge 0, 2.4 Å into the GaAs from interface 2, the lower cation-terminated (001) face of GaAs under Al₂O₃; in charge −2, 4.7 Å into the GaAs from interface 2, the lower cation-terminated (001) face of GaAs under Al₂O₃ (started beside As32)", "HSE06": 1.49, "HISS": 1.8, "TASK": 1.49, "r²SCAN": 1.2}, {"member": "in charge 0, 8.1 Å into the GaAs from interface 2, the lower cation-terminated (001) face of GaAs under Al₂O₃; in charge −2, 7.6 Å into the GaAs from interface 2, the lower cation-terminated (001) face of GaAs under Al₂O₃ (started beside As43)", "HSE06": 1.21, "HISS": 1.51, "TASK": 1.16, "r²SCAN": 0.92}], "agreement": {"margin": 0.05, "HISS against HSE06": {"on_each_member's_sign": {"agree": 7, "disagree": 0}, "on_each_pair's_order": {"agree": 21, "disagree": 0}, "mean_difference": 0.234, "mean_absolute_difference_as_percent_of_the_mean_size": 26.8, "mean_absolute_difference_in_changes_between_members_as_percent_of_their_mean_size": 10.5}, "TASK against HSE06": {"on_each_member's_sign": {"agree": 7, "disagree": 0}, "on_each_pair's_order": {"agree": 19, "disagree": 1, "too_close_to_tell": 1}, "mean_difference": -0.231, "mean_absolute_difference_as_percent_of_the_mean_size": 26.5, "mean_absolute_difference_in_changes_between_members_as_percent_of_their_mean_size": 31.0}, "r²SCAN against HSE06": {"on_each_member's_sign": {"agree": 7, "disagree": 0}, "on_each_pair's_order": {"agree": 20, "disagree": 0, "too_close_to_tell": 1}, "mean_difference": -0.301, "mean_absolute_difference_as_percent_of_the_mean_size": 34.5, "mean_absolute_difference_in_changes_between_members_as_percent_of_their_mean_size": 3.0}}}, {"quantity": "the formation energy of charge −2, in eV, with atoms exchanged with their elements and the Fermi level at the valence edge of GaAs", "methods_and_checks": ["Plane-wave PAW DFT, with waves that fade out about a cutoff of 510 eV and end at 561, the one k-point (¼, ¼, ¼) and 0.01 eV of Gaussian smearing. The meta-GGA r²SCAN and the screened hybrid HSE06 each relaxed all the atoms, at a fixed lattice. Each cell is a periodic stack of 200 to 350 atoms or so, and a charge's images are corrected for in a model of layered dielectrics. Each charge has the lowest form that a search found near that site with the charge kept at the defect. Where a level lies outside the stack's gap, one of its charges is only metastable, and may lie several eV over a form that gives its carrier to the bands. A layer's band edges are calculated apart, in the same functional on a k-mesh, and lined up by the potential at its inner atoms. They are the bulk material's, and lack a thin layer's confinement, though a monolayer's are those of the lone sheet. A crystal's have r²SCAN's shift from spin–orbit coupling, which nothing else has, and a glass's lie in the tails of its bands. Against 10 measured levels of dangling bonds at Si and SiC under SiO₂, HSE06 was 0.58 eV off on average (28% of the gap). That failed our check, as it did no better between like cases than predicting no change. On Si its +1/0 levels were on average 0.31 eV too low (28%), and its 0/−1 levels 0.13 eV too high (12%). On SiC those of a C adatom over a second-layer C, which may not be the measured centre, were 2.01 eV too high (62%). Against 46 measured levels of main-group defects in bulk crystals, placed in the middle of such stacks' channels, HSE06 gave a value for 43, and was 0.13 eV off on average (7% of the gap). That missed our marks, but beat predicting no change between like cases. Against 24 measured levels of transition metals placed likewise, HSE06 was 0.18 eV off on average (13% of the gap). That passed our check. Against 9 measured levels in insulators, which are less surely assigned, HSE06 gave a value for 7, and was 0.54 eV off on average (8% of the insulator's calculated gap), mostly too low. That missed our marks, but beat predicting no change between like cases. Against 36 measured valence offsets at insulators, HSE06 was 0.73 eV off on average (36% of their size), mostly too low. That missed our marks, but beat predicting no change between like cases. HSE06's isotropic hyperfine couplings were a median of 22% from 9 measured ones. That missed our marks, but beat predicting no change between like cases."], "members": [{"member": "1.9 Å into the amorphous Al₂O₃ from interface 2, the lower cation-terminated (001) face of GaAs under Al₂O₃ (started beside O186)", "note": "In HSE06's charge 0 the added atom has displaced one of the stack's own, which leaves O186 as the interstitial. ", "HSE06": -0.01, "HISS": 0.13, "r²SCAN": -0.81}, {"member": "1.9 Å into the amorphous Al₂O₃ from interface 2, the lower cation-terminated (001) face of GaAs under Al₂O₃ (started beside O188)", "note": "Its own record counts from the other face of GaAs, whose edge differs by +0.08 eV in HSE06. In HSE06's charge −2 the added atom has displaced one of the stack's own, which leaves O130 as the interstitial. A cell of twice the area moves HSE06's energy of charge −2 by -0.19 eV, so the values aren't converged to better than that.", "HSE06": 0.1, "HISS": 0.26, "r²SCAN": -0.68}, {"member": "1.5 Å into the amorphous Al₂O₃ from interface 2, the lower cation-terminated (001) face of GaAs under Al₂O₃ (started beside O127)", "HSE06": 0.03, "HISS": 0.29, "r²SCAN": -0.77}, {"member": "0.8 Å into the amorphous Al₂O₃ from interface 2, the lower cation-terminated (001) face of GaAs under Al₂O₃ (started beside As11)", "note": "In charge 0 the atoms ended in different forms in HSE06 and r²SCAN, so part of their difference is one of structure.", "HSE06": 0.88, "HISS": 1.2, "r²SCAN": 0.09}, {"member": "0.3 Å into the amorphous Al₂O₃ from interface 2, the lower cation-terminated (001) face of GaAs under Al₂O₃ (started beside O120)", "note": "In HSE06 these atoms have left their sites in the clean stack, by up to 2.4 Å: in charge 0, Ga7, O120, O127 and Al252. The energies and levels of such a charge include that rearrangement. In HSE06's charge +2 and 0 the added atom has displaced one of the stack's own, which leaves O118 or O120 as the interstitial. In HSE06's charge −2 the added atom has pushed one of the stack's own over 2 Å away. The place given is the added atom's, and the trap may lie several Å from it. In HSE06's charge 0 the atoms that have moved or rebonded reach nearly or right across the cell, so that form may need its own periodic images. ", "HSE06": 0.26, "HISS": 0.61, "r²SCAN": -0.55}, {"member": "4.7 Å into the GaAs from interface 2, the lower cation-terminated (001) face of GaAs under Al₂O₃ (started beside As32)", "HSE06": 1.59, "HISS": 2.02, "r²SCAN": 0.81}, {"member": "7.6 Å into the GaAs from interface 2, the lower cation-terminated (001) face of GaAs under Al₂O₃ (started beside As43)", "HSE06": 1.64, "HISS": 2.09, "r²SCAN": 0.86}], "agreement": {"margin": 0.05, "all methods": {"on_each_member's_sign": {"agree": 3, "disagree": 4}, "on_each_pair's_order": {"agree": 18, "disagree": 0, "too_close_to_tell": 3}}, "HISS against HSE06": {"on_each_member's_sign": {"agree": 5, "disagree": 0, "too_close_to_tell": 2}, "on_each_pair's_order": {"agree": 18, "disagree": 0, "too_close_to_tell": 3}, "mean_difference": 0.301, "mean_absolute_difference_as_percent_of_the_mean_size": 46.8, "mean_absolute_difference_in_changes_between_members_as_percent_of_their_mean_size": 17.6}, "r²SCAN against HSE06": {"on_each_member's_sign": {"agree": 3, "disagree": 2, "too_close_to_tell": 2}, "on_each_pair's_order": {"agree": 19, "disagree": 0, "too_close_to_tell": 2}, "mean_difference": -0.791, "mean_absolute_difference_as_percent_of_the_mean_size": 122.8, "mean_absolute_difference_in_changes_between_members_as_percent_of_their_mean_size": 1.7}}}, {"quantity": "the level −1/−2, in eV over the valence edge of GaAs", "methods_and_checks": ["Plane-wave PAW DFT, with waves that fade out about a cutoff of 510 eV and end at 561, the one k-point (¼, ¼, ¼) and 0.01 eV of Gaussian smearing. The meta-GGA r²SCAN and the screened hybrid HSE06 each relaxed all the atoms, at a fixed lattice. Each cell is a periodic stack of 200 to 350 atoms or so, and a charge's images are corrected for in a model of layered dielectrics. Each charge has the lowest form that a search found near that site with the charge kept at the defect. Where a level lies outside the stack's gap, one of its charges is only metastable, and may lie several eV over a form that gives its carrier to the bands. A layer's band edges are calculated apart, in the same functional on a k-mesh, and lined up by the potential at its inner atoms. They are the bulk material's, and lack a thin layer's confinement, though a monolayer's are those of the lone sheet. A crystal's have r²SCAN's shift from spin–orbit coupling, which nothing else has, and a glass's lie in the tails of its bands. Against 10 measured levels of dangling bonds at Si and SiC under SiO₂, HSE06 was 0.58 eV off on average (28% of the gap). That failed our check, as it did no better between like cases than predicting no change. On Si its +1/0 levels were on average 0.31 eV too low (28%), and its 0/−1 levels 0.13 eV too high (12%). On SiC those of a C adatom over a second-layer C, which may not be the measured centre, were 2.01 eV too high (62%). Against 46 measured levels of main-group defects in bulk crystals, placed in the middle of such stacks' channels, HSE06 gave a value for 43, and was 0.13 eV off on average (7% of the gap). That missed our marks, but beat predicting no change between like cases. Against 24 measured levels of transition metals placed likewise, HSE06 was 0.18 eV off on average (13% of the gap). That passed our check. Against 9 measured levels in insulators, which are less surely assigned, HSE06 gave a value for 7, and was 0.54 eV off on average (8% of the insulator's calculated gap), mostly too low. That missed our marks, but beat predicting no change between like cases. Against 36 measured valence offsets at insulators, HSE06 was 0.73 eV off on average (36% of their size), mostly too low. That missed our marks, but beat predicting no change between like cases. HSE06's isotropic hyperfine couplings were a median of 22% from 9 measured ones. That missed our marks, but beat predicting no change between like cases."], "members": [{"member": "in charge −1, 0.5 Å into the amorphous Al₂O₃ from interface 2, the lower cation-terminated (001) face of GaAs under Al₂O₃; in charge −2, 0.8 Å into the amorphous Al₂O₃ from interface 2, the lower cation-terminated (001) face of GaAs under Al₂O₃ (started beside As11)", "note": "In HSE06 these two charges are never the lowest together. In charge 0 the atoms ended in different forms in HSE06 and r²SCAN, so part of their difference is one of structure.", "HSE06": 0.31, "HISS": 0.62, "TASK": 0.17, "r²SCAN": 0.07}, {"member": "in charge −1, 4.5 Å into the GaAs from interface 2, the lower cation-terminated (001) face of GaAs under Al₂O₃; in charge −2, 4.7 Å into the GaAs from interface 2, the lower cation-terminated (001) face of GaAs under Al₂O₃ (started beside As32)", "note": "In HSE06 these two charges are never the lowest together.", "HSE06": 0.15, "HISS": 0.27, "TASK": 0.06, "r²SCAN": 0.03}, {"member": "in charge −1, 7.5 Å into the GaAs from interface 2, the lower cation-terminated (001) face of GaAs under Al₂O₃; in charge −2, 7.6 Å into the GaAs from interface 2, the lower cation-terminated (001) face of GaAs under Al₂O₃ (started beside As43)", "note": "In HSE06 these two charges are never the lowest together.", "HSE06": 0.21, "HISS": 0.32, "TASK": 0.15}], "agreement": {"margin": 0.05, "HISS against HSE06": {"on_each_member's_sign": {"agree": 3, "disagree": 0}, "on_each_pair's_order": {"agree": 2, "disagree": 0, "too_close_to_tell": 1}, "mean_difference": 0.18, "mean_absolute_difference_as_percent_of_the_mean_size": 80.6, "mean_absolute_difference_in_changes_between_members_as_percent_of_their_mean_size": 125.0}, "TASK against HSE06": {"on_each_member's_sign": {"agree": 3, "disagree": 0}, "on_each_pair's_order": {"agree": 2, "disagree": 0, "too_close_to_tell": 1}, "mean_difference": -0.0967, "mean_absolute_difference_as_percent_of_the_mean_size": 43.3, "mean_absolute_difference_in_changes_between_members_as_percent_of_their_mean_size": 50.0}, "r²SCAN against HSE06": {"on_each_member's_sign": {"agree": 1, "disagree": 0, "too_close_to_tell": 1}, "on_each_pair's_order": {"agree": 0, "disagree": 0, "too_close_to_tell": 1}, "mean_difference": -0.18, "mean_absolute_difference_as_percent_of_the_mean_size": 78.3, "mean_absolute_difference_in_changes_between_members_as_percent_of_their_mean_size": 75.0}}}, {"quantity": "the formation energy of charge −1, in eV, with atoms exchanged with their elements and the Fermi level at the valence edge of GaAs", "methods_and_checks": ["Plane-wave PAW DFT, with waves that fade out about a cutoff of 510 eV and end at 561, the one k-point (¼, ¼, ¼) and 0.01 eV of Gaussian smearing. The meta-GGA r²SCAN and the screened hybrid HSE06 each relaxed all the atoms, at a fixed lattice. Each cell is a periodic stack of 200 to 350 atoms or so, and a charge's images are corrected for in a model of layered dielectrics. Each charge has the lowest form that a search found near that site with the charge kept at the defect. Where a level lies outside the stack's gap, one of its charges is only metastable, and may lie several eV over a form that gives its carrier to the bands. A layer's band edges are calculated apart, in the same functional on a k-mesh, and lined up by the potential at its inner atoms. They are the bulk material's, and lack a thin layer's confinement, though a monolayer's are those of the lone sheet. A crystal's have r²SCAN's shift from spin–orbit coupling, which nothing else has, and a glass's lie in the tails of its bands. Against 10 measured levels of dangling bonds at Si and SiC under SiO₂, HSE06 was 0.58 eV off on average (28% of the gap). That failed our check, as it did no better between like cases than predicting no change. On Si its +1/0 levels were on average 0.31 eV too low (28%), and its 0/−1 levels 0.13 eV too high (12%). On SiC those of a C adatom over a second-layer C, which may not be the measured centre, were 2.01 eV too high (62%). Against 46 measured levels of main-group defects in bulk crystals, placed in the middle of such stacks' channels, HSE06 gave a value for 43, and was 0.13 eV off on average (7% of the gap). That missed our marks, but beat predicting no change between like cases. Against 24 measured levels of transition metals placed likewise, HSE06 was 0.18 eV off on average (13% of the gap). That passed our check. Against 9 measured levels in insulators, which are less surely assigned, HSE06 gave a value for 7, and was 0.54 eV off on average (8% of the insulator's calculated gap), mostly too low. That missed our marks, but beat predicting no change between like cases. Against 36 measured valence offsets at insulators, HSE06 was 0.73 eV off on average (36% of their size), mostly too low. That missed our marks, but beat predicting no change between like cases. HSE06's isotropic hyperfine couplings were a median of 22% from 9 measured ones. That missed our marks, but beat predicting no change between like cases."], "members": [{"member": "0.5 Å into the amorphous Al₂O₃ from interface 2, the lower cation-terminated (001) face of GaAs under Al₂O₃ (started beside As11)", "note": "In charge 0 the atoms ended in different forms in HSE06 and r²SCAN, so part of their difference is one of structure.", "HSE06": 0.56, "HISS": 0.58, "r²SCAN": 0.03}, {"member": "4.5 Å into the GaAs from interface 2, the lower cation-terminated (001) face of GaAs under Al₂O₃ (started beside As32)", "HSE06": 1.45, "HISS": 1.75}, {"member": "7.5 Å into the GaAs from interface 2, the lower cation-terminated (001) face of GaAs under Al₂O₃ (started beside As43)", "HSE06": 1.43, "HISS": 1.77}]}, {"quantity": "the level 0/−1, in eV over the valence edge of GaAs", "methods_and_checks": ["Plane-wave PAW DFT, with waves that fade out about a cutoff of 510 eV and end at 561, the one k-point (¼, ¼, ¼) and 0.01 eV of Gaussian smearing. The meta-GGA r²SCAN and the screened hybrid HSE06 each relaxed all the atoms, at a fixed lattice. Each cell is a periodic stack of 200 to 350 atoms or so, and a charge's images are corrected for in a model of layered dielectrics. Each charge has the lowest form that a search found near that site with the charge kept at the defect. Where a level lies outside the stack's gap, one of its charges is only metastable, and may lie several eV over a form that gives its carrier to the bands. A layer's band edges are calculated apart, in the same functional on a k-mesh, and lined up by the potential at its inner atoms. They are the bulk material's, and lack a thin layer's confinement, though a monolayer's are those of the lone sheet. A crystal's have r²SCAN's shift from spin–orbit coupling, which nothing else has, and a glass's lie in the tails of its bands. Against 10 measured levels of dangling bonds at Si and SiC under SiO₂, HSE06 was 0.58 eV off on average (28% of the gap). That failed our check, as it did no better between like cases than predicting no change. On Si its +1/0 levels were on average 0.31 eV too low (28%), and its 0/−1 levels 0.13 eV too high (12%). On SiC those of a C adatom over a second-layer C, which may not be the measured centre, were 2.01 eV too high (62%). Against 46 measured levels of main-group defects in bulk crystals, placed in the middle of such stacks' channels, HSE06 gave a value for 43, and was 0.13 eV off on average (7% of the gap). That missed our marks, but beat predicting no change between like cases. Against 24 measured levels of transition metals placed likewise, HSE06 was 0.18 eV off on average (13% of the gap). That passed our check. Against 9 measured levels in insulators, which are less surely assigned, HSE06 gave a value for 7, and was 0.54 eV off on average (8% of the insulator's calculated gap), mostly too low. That missed our marks, but beat predicting no change between like cases. Against 36 measured valence offsets at insulators, HSE06 was 0.73 eV off on average (36% of their size), mostly too low. That missed our marks, but beat predicting no change between like cases. HSE06's isotropic hyperfine couplings were a median of 22% from 9 measured ones. That missed our marks, but beat predicting no change between like cases."], "members": [{"member": "in charge 0, 0.5 Å into the GaAs from interface 2, the lower cation-terminated (001) face of GaAs under Al₂O₃; in charge −1, 0.5 Å into the amorphous Al₂O₃ from interface 2, the lower cation-terminated (001) face of GaAs under Al₂O₃ (started beside As11)", "note": "In HSE06 these two charges are never the lowest together. In charge 0 the atoms ended in different forms in HSE06 and r²SCAN, so part of their difference is one of structure.", "HSE06": 1.79, "HISS": 2.08, "TASK": 1.87, "r²SCAN": 1.43}, {"member": "in charge 0, 2.4 Å into the GaAs from interface 2, the lower cation-terminated (001) face of GaAs under Al₂O₃; in charge −1, 4.5 Å into the GaAs from interface 2, the lower cation-terminated (001) face of GaAs under Al₂O₃ (started beside As32)", "note": "In HSE06 these two charges are never the lowest together.", "HSE06": 2.84, "HISS": 3.33, "TASK": 2.93, "r²SCAN": 2.38}, {"member": "in charge 0, 8.1 Å into the GaAs from interface 2, the lower cation-terminated (001) face of GaAs under Al₂O₃; in charge −1, 7.5 Å into the GaAs from interface 2, the lower cation-terminated (001) face of GaAs under Al₂O₃ (started beside As43)", "note": "In HSE06 these two charges are never the lowest together.", "HSE06": 2.22, "HISS": 2.7, "TASK": 2.17}], "agreement": {"margin": 0.05, "HISS against HSE06": {"on_each_member's_sign": {"agree": 3, "disagree": 0}, "on_each_pair's_order": {"agree": 3, "disagree": 0}, "mean_difference": 0.42, "mean_absolute_difference_as_percent_of_the_mean_size": 18.4, "mean_absolute_difference_in_changes_between_members_as_percent_of_their_mean_size": 19.0}, "TASK against HSE06": {"on_each_member's_sign": {"agree": 3, "disagree": 0}, "on_each_pair's_order": {"agree": 3, "disagree": 0}, "mean_difference": 0.04, "mean_absolute_difference_as_percent_of_the_mean_size": 3.2, "mean_absolute_difference_in_changes_between_members_as_percent_of_their_mean_size": 13.3}, "r²SCAN against HSE06": {"on_each_member's_sign": {"agree": 2, "disagree": 0}, "on_each_pair's_order": {"agree": 1, "disagree": 0}, "mean_difference": -0.41, "mean_absolute_difference_as_percent_of_the_mean_size": 17.7, "mean_absolute_difference_in_changes_between_members_as_percent_of_their_mean_size": 9.5}}}]}